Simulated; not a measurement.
{"formula": "BaMgAgGe2", "space_group": "I4/mmm", "property": "random alloy", "of": {"alloy": "Ba(Mg1-xAgx)2Ge2", "x": 0.5}, "method": {"name": "r²SCAN on a special quasirandom cell of 60 atoms, at 0 K and without the entropy of mixing", "program": "The DFT code, and icet 4.0 for the arrangement", "known_error": "We have no test on such alloys, and in our tests on eight alloys of two metals, the mixing energy missed the measured or fitted one by 17 meV per atom on average, and by 48 in Cu–Au."}, "notes": ["The distances are means over each shared site's 4 nearest atoms.", "The formation energy is relative to bcc Ba, fcc Ag, hcp Mg and diamond Ge."], "structure": {"cell": {"a": 4.608, "c": 11.186}, "sites": [["Ba", "2a", 0, 0, 0], [{"Mg": 0.5, "Ag": 0.5}, "4d", 0, 0.5, 0.25], ["Ge", "4e", 0, 0, 0.3859]], "relaxed_in": "r²SCAN", "starting_structure": "one between the relaxed BaMg2Ge2 and BaAg2Ge2, both begun in the structure of BaMg2Ge2, which is a measured one from the Crystallography Open Database"}, "values": {"mixing_energy_meV_per_atom": -6.9, "interaction_parameter_eV_per_shared_site": -0.069, "formation_energy_eV_per_atom": -0.466, "density_g_per_cm3": 5.8, "volume_Å3_per_atom": 23.75, "volume_above_vegards_law_percent": -0.4, "mean_nearest_neighbour_distances_Å": {"Mg–Ge": 2.77, "Ag–Ge": 2.75}}, "ground_state": {"method": "r²SCAN", "program": "dft", "energy_above_hull_meV_per_atom": 13}, "notes_on_the_results": {"notes": ["Among measured and predicted phases the hull is of Ba2AgGe3 (Fddd), Mg2Ge (Fm-3m), Mg3Ag13 (P4mm) and BaGe2 (Pnma), and lies 20 meV per atom below the end members in this structure, from which the mixing energy is taken.", "The mixing energy takes the end members on their usual meshes, and would be −7.8 meV per atom with them on the cell's own k-points. In our tests on small cells of metals, the k-points left errors of up to 4 meV per atom in the mixing energy.", "Neither end member was found to have moments, and the cell was calculated without spin. Another cell, which was started with parallel spins on Ag, gave a mixing energy of −6.9 meV per atom, at x = 0.5.", "The structure is the supercell's average, in BaMg2Ge2's symmetry, and the atoms lie up to 0.19 Å from its sites. A learned potential took the relaxation's first steps, and DFT finished it.", "Another structure of this formula, one from OQMD in space group I-4m2, lies 13 meV per atom below the crystal. That structure has a formation energy of −0.479 eV per atom and 23.6 Å³ per atom, and is listed with 5 atoms in its primitive cell. On its own mesh of k-points, that structure's gap is zero in r²SCAN."]}, "run_times": {"this_property": ["r²SCAN single point, 4 runs (5 atoms): from 6 s (243 k-points, light settings) to 11 s (864 k-points) on 4 vCPUs (AMD EPYC), summing to 34 s.", "r²SCAN relaxation (5 atoms, 400 k-points, 5 steps): 13 s on 4 vCPUs (AMD EPYC).", "r²SCAN single point with band energies, 3 runs (5 atoms, 400 k-points): from 8 s (bands at 22 k-points) to 16 s (bands at 153 k-points) on 4 vCPUs (AMD EPYC), summing to 33 s.", "r²SCAN single point with band energies (5 atoms, 400 k-points, bands at 547 k-points): 12 s on 16 vCPUs (AMD EPYC).", "The learned potential PET-MAD, first guess at the structure, which DFT may not use (5 atoms): 9 s on 4 vCPUs (AMD EPYC).", "r²SCAN single point, 5 runs (5 atoms): from 7 s (288 k-points, light settings) to 13 s (864 k-points) on 4 vCPUs (AMD EPYC), summing to 47 s.", "r²SCAN single point, 4 runs: from 20 s (5 atoms, 1,080 k-points) to 4.5 min (60 atoms, 90 k-points) on 16 vCPUs (AMD EPYC), summing to 9.5 min.", "r²SCAN relaxation (5 atoms, 400 k-points, 5 steps): 13 s on 4 vCPUs (AMD EPYC).", "r²SCAN relaxation, 4 runs: from 10 s (5 atoms, 864 k-points, 4 steps) to 6.7 min (60 atoms, 32 k-points, spin-polarised, 5 steps) on 16 vCPUs (AMD EPYC), summing to 15 min.", "r²SCAN single point with band energies (5 atoms, 400 k-points, bands at 172 k-points): 19 s on 4 vCPUs (AMD EPYC).", "The learned potential PET-OMat, relaxations of the shaken end members, with the choice of their supercell (60 atoms): 29 s on 4 vCPUs (AMD EPYC).", "icet and the learned potential PET-OMat, search for a special quasirandom structure, and its relaxation to start DFT from (60 atoms): 34 s on 4 vCPUs (AMD EPYC).", "Together these used 6.8 vCPU-hours.", "Its runs, timed or not, include those on its pure end members."]}}